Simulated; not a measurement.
{"formula": "Ba2Bi3", "space_group": "Immm", "property": "optical response and colour of a metal", "method": {"name": "r²SCAN+rVV10", "program": "dft", "known_error": "In our tests on 21 metals, its reflectance near 633 nm missed the measured one by 4 percentage points in the median, but by 19 to 28 in copper, TiN and AuAl₂, and in an earlier test by 38 in VN."}, "notes": ["The spectrum is that of independent particles, without local fields or spin–orbit coupling. The free electrons' damping isn't calculated, but taken as 0.1 eV. The transitions between bands are smeared by 0.1 eV, and their lifetimes, which would smooth peaks and dips, are left out.", "The lowest plasmon is taken as the first energy at which ε₁ rises through zero with an ε₂ under 2, or under 5 if that zero is sharp. The strongest peak of energy loss can lie far higher. Over 8 eV ε₁ often grazes zero, so the plasmon can be many eV wide, and another zero could have counted. Its energy hasn't been tested against measurement."], "caution": "The crystal's structure or ground state is in some doubt; see the notes after the results.", "structure": {"cell": {"a": 4.79, "b": 7.908, "c": 10.165}, "sites": [["Ba", "4i", 0, 0, 0.2766], ["Bi", "2b", 0, 0.5, 0.5], ["Bi", "4g", 0, 0.2955, 0]], "relaxed_in": "r²SCAN+rVV10", "starting_structure": "a measured one from the Crystallography Open Database"}, "values": {"unscreened_plasma_energy_of_free_electrons_eV": 3.72, "least_unscreened_plasma_energy_over_polarisations_eV": 1.04, "polarisation_of_plasmon_and_onset": "along b", "lowest_plasmon_eV": 9.67, "interband_onset_eV": null, "reflectance_percent": {"450 nm": 50, "550 nm": 51, "633 nm": 52, "650 nm": 52}, "permittivity_at_633_nm": {"ε1": 2.5, "ε2": 15}, "interband_ε2": {"0.5 eV": 5.9, "0.75 eV": 4.9, "1 eV": 8.8, "1.25 eV": 12, "1.5 eV": 17, "2 eV": 14, "3 eV": 11, "5 eV": 7.0}, "colour_CIELAB": {"L*": 77, "a*": 1, "b*": 2, "C*": 2}, "sunlight_absorbed_by_an_opaque_piece_percent": 52, "daylight_through_a_10_nm_film_percent": 29, "width_of_hyperbolic_range_eV": 0.36, "absorption_of_a_small_sphere_in_water_um2_per_um3": {"400 to 700 nm": 14, "700 to 1350 nm": 3.3}, "mean_interband_ε2_from_800_to_2500_nm": 9.5}, "ground_state": {"method": "r²SCAN+rVV10", "program": "dft", "energy_above_hull_meV_per_atom": 0, "magnetic_order": "none"}, "notes_on_the_results": {"notes": ["A reflectance is a flat surface's at normal incidence, and the colour is that of its mirror reflection in daylight. They and ε are means over polarisations. The film is free-standing, and the sunlight is AM1.5G. The sphere is far smaller than the wavelength, and a value for a range is a mean over photon energy.", "The crystal is so anisotropic that the film is calculated from the whole tensor of ε, and not from its mean. The film's value is the daylight that passes through flat grains which are much wider than the wavelength, averaged over all their orientations, for unpolarised light that falls face on. A single crystal 10 nm thick would pass 20 to 37%, depending on its orientation. A film whose grains are far smaller than its thickness would pass 29%, by Bruggeman's effective medium. We haven't tested either model of the grains against a measured film, and grains of a size between them can give a value outside both.", "The free electrons' plasma energy is 3.72 eV (2.9 along a, 5.7 along b and 1.0 along c). The plasmon is given for light polarised along b, where the crystal conducts best. That polarisation's ε₁ first rises through zero at 1.29 eV, but with an ε₂ of 25 that is too damped to count as a plasmon. The lowest zero that is sharp, or has little loss, is the plasmon at 9.67 eV. By axis, the lowest plasmons are: 0.64 eV along a, none under 8 eV (a zero at 1.29 eV is too damped) along b and none under 8 eV (a zero at 0.37 eV is too damped) along c.", "Up to 8 eV, the mean ε₂ of the transitions between bands has a local peak of 19 at 1.7 eV. For light polarised along b, the ε₂ of the transitions between bands is already over 1 at 0.3 eV, the lowest energy that is looked at, so no onset is given. A clear window, in which it stays under 1 just above the plasmon, is looked for only where the plasmon lies under 5 eV.", "At 633 nm, by axis, ε is 11 + 21i along a, −16 + 17i along b and 12 + 5.6i along c. Depending on the polarisation, it reflects 50% along a, 73% along b and 34% along c, a contrast of 39 points.", "The absorption of a small sphere of it in water has no strong, clear peak between 0.5 and 5 eV, but rises to 77 μm² per μm³ by 5 eV. The sphere's plasmon needs ε₁ near −3.5 and a small ε₂.", "From 0.51 eV to 0.87 eV the crystal is hyperbolic: ε₁ is negative for one polarisation and positive for another, and in both larger in size than ε₂. The loss matters least at 0.65 eV, where ε is 0.57 + 4.8i along a, −53 + 23i along b and 6.2 + 2.6i along c. Its lower end is set by the positive ε₁, where ε is 3.9 + 4.0i along c. Its upper end is set by the negative ε₁, where ε is −16 + 16i along b.", "The remaining notes are on the crystal's structure and ground state.", "Learned potentials relaxed some other structures of this formula and put them higher, and DFT didn't calculate them, so one may still be lower."]}, "run_times": {"this_property": ["r²SCAN+rVV10 single point with independent-particle optics (5 atoms, 360 k-points, 61 empty bands): 13 min on 4 vCPUs (AMD EPYC)."]}}